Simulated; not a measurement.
{"formula": "BaZnVF7", "space_group": "P2_1/c", "property": "band gap", "method": {"name": "HSE06, without phonons or spin–orbit coupling", "program": "dft", "known_error": "In our tests on 44 magnetic insulators of 3d metals, HSE06 missed the measured gap, mostly an edge of absorption, by 0.7 eV on average, and was usually too wide."}, "notes": ["The least direct gap is taken within one spin.", "Excitations within a partly filled d shell can absorb light far below this gap.", "Coordinates of k are in the reciprocal axes of the conventional cell.", "The remaining notes are on the crystal's structure and ground state.", "r²SCAN+U can choose the wrong magnetic order, or give one to a crystal that really has none."], "caution": "The crystal's structure or ground state is in some doubt; see the notes after the results.", "structure": {"cell": {"a": 5.583, "b": 9.914, "c": 9.544, "beta": 92.86}, "sites": [["Ba", "4e", 0.2398, 0.183, 0.0014], ["Zn", "4e", 0.1965, 0.6009, 0.8117], ["V", "4e", 0.3035, 0.6118, 0.1893], ["F", "4e", 0.0201, 0.7053, 0.2448], ["F", "4e", 0.1134, 0.5422, 0.6245], ["F", "4e", 0.1324, 0.0553, 0.6272], ["F", "4e", 0.2442, 0.692, 0.0026], ["F", "4e", 0.3923, 0.0566, 0.3786], ["F", "4e", 0.3876, 0.5411, 0.3667], ["F", "4e", 0.4765, 0.7194, 0.7518]], "relaxed_in": "r²SCAN+U (U = 1 eV on V)", "starting_structure": "a calculated one from the Materials Project"}, "values": {"band_gap_eV": 3.61, "gap_type": "indirect, but nearly direct", "valence_top_at": "zone-boundary point k = (0.5, 0, 0)", "conduction_bottom_at": "Γ", "least_direct_gap_eV": 3.62, "least_direct_gap_at": "zone-boundary point k = (0.5, 0, 0)", "sizes_of_the_largest_moments_within_atomic_spheres_μB": {"V": 1.5}}, "ground_state": {"method": "r²SCAN+U", "program": "dft", "energy_above_hull_meV_per_atom": 0, "band_gap_eV": 1.81, "magnetic_order": "ferromagnetic", "kind_of_order_is_decided_in_this_method": false}, "notes_on_the_results": {"notes": ["Both edges belong to the majority spin.", "The remaining notes are on the crystal's structure and ground state.", "The magnetic order is undecided, since the lowest states are too close to rank with confidence.", "The gap depends on the order: in r²SCAN+U and on the same k-points, another state, with opposed spins and no net moment, has a gap that is 0.05 eV wider."]}, "run_times": {"this_property": ["HSE06 single point with band energies (40 atoms, 16 k-points, bands at 4 k-points, spin-polarised): 1.8 min on 32 vCPUs (AMD EPYC)."]}}